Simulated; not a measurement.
{"formula": "Ti4NbIr5", "space_group": "P4/mmm", "property": "plasma frequency and Fermi velocity", "method": {"name": "r²SCAN", "program": "The DFT code and BoltzTraP2 26.3.1", "known_error": "In our tests on 28 metals, its plasma frequencies missed the measured ones by 13% in the median and were mostly too high, most of all in the magnets Fe and FeSn, at 1.7 and 2.6 times the measured."}, "notes": ["BoltzTraP2 interpolated the bands from 867 irreducible k-points. The sums over the Fermi surface are at 300 K, without spin–orbit coupling. The plasma frequency is Drude's, unscreened. All electrons are taken to have one mean free path λ, which isn't calculated. Correlations that make electrons heavier are left out."], "structure": {"cell": {"a": 2.921, "c": 17.664}, "sites": [["Ti", "2g", 0, 0, 0.2044], ["Ti", "2g", 0, 0, 0.4009], ["Nb", "1a", 0, 0, 0], ["Ir", "1d", 0.5, 0.5, 0.5], ["Ir", "2h", 0.5, 0.5, 0.1122], ["Ir", "2h", 0.5, 0.5, 0.3001]], "relaxed_in": "r²SCAN", "starting_structure": "a calculated one from the Alexandria database"}, "values": {"plasma_frequency_eV": 4.64, "rms_fermi_velocity_1e5_m_per_s": 4.18, "resistivity_times_mean_free_path_1e-16_ohm_m2": 11.2, "lowest_plasma_frequency_eV": 3.71, "highest_plasma_frequency_eV": 5.04, "resistivity_times_mean_free_path_along_best_axis_1e-16_ohm_m2": 9.43, "resistivity_times_mean_free_path_along_worst_axis_1e-16_ohm_m2": 17.6}, "ground_state": {"method": "r²SCAN", "program": "dft", "energy_above_hull_meV_per_atom": 37, "magnetic_order": "none"}, "notes_on_the_results": {"notes": ["The plasma frequency is 5.04 eV in the ab plane and 3.71 along c, with a root mean square of 4.64. On their own k-mesh, these sums have 0.71 states per eV and atom at the Fermi level.", "The resistivity times λ is 9.43 × 10⁻¹⁶ Ω m² in the ab plane and 17.6 along c, with a harmonic mean of 11.2."]}, "run_times": {"this_property": ["r²SCAN single point with band energies (10 atoms, 392 k-points, bands at 63 k-points): 21 s on 4 vCPUs (AMD EPYC).", "r²SCAN single point with band energies, 6 runs (10 atoms, 392 k-points): from 9 s (bands at 156 k-points) to 30 s (bands at 867 k-points) on 16 vCPUs (AMD EPYC), summing to 1.8 min.", "BoltzTraP2, band interpolation and Boltzmann transport, 4 runs (10 atoms): from 9 s (14 bands, 63 irreducible k-points) to 19 s (15 bands, 867 irreducible k-points) on 4 vCPUs (AMD EPYC), summing to 50 s.", "Together these used 34 vCPU-minutes."]}}